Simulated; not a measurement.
{"material": "Hf0.75Zr0.25O2 with Ge on 3.12% of the cation sites, stress-free", "series": ["Fluorite oxides with 1 Ge on cation sites, in a cell of 32 formula units, stress-free: the host changes", "Hf0.75Zr0.25O2 with 1 X on cation sites, in a cell of 32 formula units, stress-free: the element X changes", "Hf0.75Zr0.25O2 with n Ge on cation sites, in a cell of 32 formula units, stress-free: the number n changes"], "method": "Plane-wave PAW DFT in our DFT code, with static nuclei, in a neutral periodic cell of 32 formula units, Hf23Zr8GeO64. Structures were searched with the learned potential PET-MAD, which also proposed the steps, and relaxed on r²SCAN+rVV10's forces at the k-point (¼, ¼, ¼). Values in r²SCAN, PBEsol and LDA are each relaxed again in that functional, on its own lattice, and HSE06's are single points on the r²SCAN+rVV10 structures. Energies, gaps and charges are taken on four k-points that include Γ, after a search for lower electronic states, which also tries spin in the main method, and in the others if the gap is narrow. A gap is between the last filled and the first empty level there, a defect's included. The smooth cutoff is centred at 570 eV, or 510 eV in HSE06. The cell's edges are free and its angles held, but for the monoclinic phase's own. The polar phase's long axis is a, its polar and spacer layers alternate along b, and its polar axis is c. Space groups are those of the pure oxides. Each phase was tested for a plateau by relaxing its atoms further, towards 0.001 eV/Å, and then its cell if they moved, and any fall of over 0.5 meV per formula unit was kept. The cations are in one fixed quasi-random arrangement. Coordinations are Hoppe's effective ones, with their weighted bond lengths. The search for the tetragonal phase leans against forms in which Hf and Zr lose their eighth bond, and of two searches for a sevenfold phase, one that keeps it whole is preferred to one that half collapses. Two cells' levels are lined up by the mean electrostatic potential at their O atoms. There is no vibrational, surface or interface energy.", "known_errors": ["The checks against measurements give mean differences, for r²SCAN+rVV10 unless another method is named. Our marks were set beforehand. A value's is in brackets, and changes between compositions or stresses have to be within 50% of their size, with 80% going the right way.", "The polar phase's lattice constants, against measured ones of HfO2 with Ce, Y or Zr and of ZrO2: 0.6% off on 16 values (mark 1%). This met our marks.", "The HSE06 gap, against a film of Hf0.5Zr0.5O2: 6% too high on 1 value (mark 10%). This met our marks.", "The tetragonal phase's energy over the monoclinic's at 0 K, against the heats of that change in hot HfO2 and ZrO2: 28% too high on 2 values (mark 30%); the change is 98% off. This missed our marks.", "Whether the dopants with which one lab found a high remanent polarisation (Y, La, Sr, Ba, Nd, Sm and Er) favour polar over monoclinic HfO2, at 6.25%, more than those with a low one (Al, Ga, In, Mg, Co and Ni): 42 of 42 pairs go the right way. This met our marks. The order within either group wasn't tested.", "Which way HfO2's phases move with more Y, Sr, Ba, Mg or Ce, against experiment: 5 of 6 go the right way. This met our marks. The wrong one is Mg's.", "Other dopants weren't checked, nor the effects of vacancies or strain.", "VASP's r²SCAN+rVV10 differs by 6% on 23 energies (of 36 meV per formula unit on average).", "In undoped crystals, on 33 energies (of 47 meV per formula unit on average), the differences from the RPA are 6% for r²SCAN+rVV10, 33% for r²SCAN, 13% for PBEsol, 35% for LDA and 50% for HSE06.", "A doped cell's stress-free phases are searched twice, the second time harder. So a lower form may remain.", "Another quasi-random arrangement of the dopants changed 84 energies between phases by 24% on average, and 28 meV per formula unit at most."], "energy_over_the_polar_phase_meV_per_formula_unit": {"monoclinic (P2₁/c)": {"r²SCAN+rVV10": -39.1, "r²SCAN": -55.5, "PBEsol": -56.1, "LDA": -45.2, "HSE06": -65.3, "methods_agree_on_the_sign": "yes"}, "antipolar orthorhombic (Pbca)": {"r²SCAN+rVV10": -6.3, "r²SCAN": -0.4, "PBEsol": -4.7, "LDA": -8.5, "HSE06": 3.6, "methods_agree_on_the_sign": "no"}, "tetragonal (P4₂/nmc)": {"r²SCAN+rVV10": 33.5, "r²SCAN": 36.0, "PBEsol": 33.0, "LDA": 22.4, "HSE06": 32.4, "methods_agree_on_the_sign": "yes"}, "non-polar orthorhombic (Pbcn)": {"r²SCAN+rVV10": 57.4, "r²SCAN": 18.0, "PBEsol": 56.7, "LDA": 110.5, "HSE06": -6.0, "methods_agree_on_the_sign": "no"}}, "lowest_of_these": {"r²SCAN+rVV10": "monoclinic", "r²SCAN": "monoclinic", "PBEsol": "monoclinic", "LDA": "monoclinic", "HSE06": "monoclinic"}, "changes": {"from": "Hf0.75Zr0.25O2, stress-free", "the monoclinic (P2₁/c) phase's energy over the polar phase's, in meV per formula unit": {"r²SCAN+rVV10": 2.4, "r²SCAN": 3.2, "PBEsol": 2.5, "LDA": 1.6, "HSE06": 2.2, "methods_agree_on_the_sign": "too close to tell"}, "the antipolar orthorhombic (Pbca) phase's energy over the polar phase's, in meV per formula unit": {"r²SCAN+rVV10": 12.0, "r²SCAN": 14.1, "PBEsol": 10.7, "LDA": 8.8, "HSE06": 15.6, "methods_agree_on_the_sign": "yes"}, "the tetragonal (P4₂/nmc) phase's energy over the polar phase's, in meV per formula unit": {"r²SCAN+rVV10": -34.0, "r²SCAN": -33.4, "PBEsol": -29.8, "LDA": -31.3, "HSE06": -33.2, "methods_agree_on_the_sign": "yes"}, "the non-polar orthorhombic (Pbcn) phase's energy over the polar phase's, in meV per formula unit": {"r²SCAN+rVV10": -19.9, "r²SCAN": -15.6, "PBEsol": -17.5, "LDA": -23.3, "HSE06": -13.4, "methods_agree_on_the_sign": "yes"}, "the polar phase's gap, in eV": {"r²SCAN+rVV10": -0.21, "r²SCAN": -0.17, "PBEsol": -0.34, "LDA": -0.34, "HSE06": -0.2, "methods_agree_on_the_sign": "yes"}, "the polar phase's last filled and first empty levels, in eV": {"HSE06": [0.02, -0.19]}}, "phases": {"polar orthorhombic (Pca2₁)": {"search": "PET-MAD relaxed 51 starts, of which 51 kept this phase, and r²SCAN+rVV10 refined 3.", "r²SCAN+rVV10": {"a_b_c_A": [5.252, 5.019, 5.048], "volume_per_cation_site_A3": 33.27, "by_element": {"Ge": {"coordination": 5.7, "bond_A": 1.932, "bader_charge_e": 2.51}, "Hf": {"coordination": 6.7, "bond_A": 2.127, "bader_charge_e": 2.73}, "Zr": {"coordination": 6.7, "bond_A": 2.143, "bader_charge_e": 2.69}, "O": {"coordination": 3.3, "bond_A": 2.122, "bader_charge_e": -1.36}}, "mean_anion_shifts_from_fluorite_A": {"tetragonal_along_a": 0.367, "polar_along_c": 0.266, "antipolar_along_c": 0.279}, "rms_shift_from_the_pure_phase_A": 0.09}, "r²SCAN": {"a_b_c_A": [5.271, 5.03, 5.063]}, "PBEsol": {"a_b_c_A": [5.245, 5.017, 5.044]}, "LDA": {"a_b_c_A": [5.197, 4.978, 5.001]}, "gap_eV": {"r²SCAN+rVV10": 4.47, "r²SCAN": 4.5, "PBEsol": 3.78, "LDA": 3.8, "HSE06": 5.62}}, "monoclinic (P2₁/c)": {"search": "PET-MAD relaxed 51 starts, of which 51 kept this phase, and r²SCAN+rVV10 refined 2.", "r²SCAN+rVV10": {"a_b_c_A": [5.29, 5.096, 5.167], "angles_deg": [90.0, 90.0, 99.1], "volume_per_cation_site_A3": 34.39, "by_element": {"Ge": {"coordination": 5.7, "bond_A": 1.934, "bader_charge_e": 2.51}, "Hf": {"coordination": 6.7, "bond_A": 2.124, "bader_charge_e": 2.72}, "Zr": {"coordination": 6.7, "bond_A": 2.134, "bader_charge_e": 2.69}, "O": {"coordination": 3.4, "bond_A": 2.12, "bader_charge_e": -1.35}}}, "r²SCAN": {"a_b_c_A": [5.32, 5.117, 5.166], "angles_deg": [90.0, 90.0, 99.2]}, "PBEsol": {"a_b_c_A": [5.29, 5.098, 5.162], "angles_deg": [90.0, 90.0, 99.4]}, "LDA": {"a_b_c_A": [5.233, 5.051, 5.13], "angles_deg": [90.0, 90.0, 99.3]}, "gap_eV": {"r²SCAN+rVV10": 4.22, "r²SCAN": 4.26, "PBEsol": 3.58, "LDA": 3.59, "HSE06": 5.33}, "last_filled_and_first_empty_levels'_shifts_from_the_polar_phase_eV": {"HSE06": [0.08, -0.22]}}, "antipolar orthorhombic (Pbca)": {"search": "PET-MAD relaxed 51 starts, of which 51 kept this phase, and r²SCAN+rVV10 refined 2.", "r²SCAN+rVV10": {"a_b_c_A": [5.215, 4.998, 5.049], "volume_per_cation_site_A3": 32.9, "by_element": {"Ge": {"coordination": 5.8, "bond_A": 1.955, "bader_charge_e": 2.48}, "Hf": {"coordination": 6.8, "bond_A": 2.133, "bader_charge_e": 2.73}, "Zr": {"coordination": 6.8, "bond_A": 2.146, "bader_charge_e": 2.69}, "O": {"coordination": 3.4, "bond_A": 2.127, "bader_charge_e": -1.36}}}, "r²SCAN": {"a_b_c_A": [5.225, 5.012, 5.064]}, "PBEsol": {"a_b_c_A": [5.212, 4.995, 5.045]}, "LDA": {"a_b_c_A": [5.172, 4.955, 5.002]}, "gap_eV": {"r²SCAN+rVV10": 4.06, "r²SCAN": 4.05, "PBEsol": 3.43, "LDA": 3.48, "HSE06": 5.2}, "last_filled_and_first_empty_levels'_shifts_from_the_polar_phase_eV": {"HSE06": [0.05, -0.37]}}, "tetragonal (P4₂/nmc)": {"search": "PET-MAD relaxed 51 starts, of which 50 kept this phase, and r²SCAN+rVV10 refined 2.", "r²SCAN+rVV10": {"a_b_c_A": [5.184, 5.051, 5.051], "volume_per_cation_site_A3": 33.06, "by_element": {"Ge": {"coordination": 4.0, "bond_A": 1.791, "bader_charge_e": 2.49}, "Hf": {"coordination": 6.5, "bond_A": 2.133, "bader_charge_e": 2.74}, "Zr": {"coordination": 6.7, "bond_A": 2.151, "bader_charge_e": 2.7}, "O": {"coordination": 3.2, "bond_A": 2.118, "bader_charge_e": -1.36}}, "rms_shift_from_the_pure_phase_A": 0.12, "share_of_Hf_and_Zr_with_eight_bonds_of_those_that_vacancies_allow": 1}, "r²SCAN": {"a_b_c_A": [5.211, 5.062, 5.062]}, "PBEsol": {"a_b_c_A": [5.169, 5.048, 5.047]}, "LDA": {"a_b_c_A": [5.096, 5.009, 5.008]}, "gap_eV": {"r²SCAN+rVV10": 4.9, "r²SCAN": 4.92, "PBEsol": 4.31, "LDA": 4.24, "HSE06": 6.08}, "last_filled_and_first_empty_levels'_shifts_from_the_polar_phase_eV": {"HSE06": [-0.13, 0.32]}}, "non-polar orthorhombic (Pbcn)": {"search": "PET-MAD relaxed 51 starts, of which 51 kept this phase, and r²SCAN+rVV10 refined 2.", "r²SCAN+rVV10": {"a_b_c_A": [5.684, 4.913, 5.188], "volume_per_cation_site_A3": 36.22, "by_element": {"Ge": {"coordination": 5.9, "bond_A": 1.927, "bader_charge_e": 2.55}, "Hf": {"coordination": 5.8, "bond_A": 2.08, "bader_charge_e": 2.74}, "Zr": {"coordination": 5.8, "bond_A": 2.095, "bader_charge_e": 2.71}, "O": {"coordination": 2.9, "bond_A": 2.076, "bader_charge_e": -1.36}}}, "r²SCAN": {"a_b_c_A": [5.716, 4.913, 5.208]}, "PBEsol": {"a_b_c_A": [5.685, 4.915, 5.183]}, "LDA": {"a_b_c_A": [5.587, 4.906, 5.121]}, "gap_eV": {"r²SCAN+rVV10": 4.69, "r²SCAN": 4.61, "PBEsol": 4.03, "LDA": 4.18, "HSE06": 5.84}, "last_filled_and_first_empty_levels'_shifts_from_the_polar_phase_eV": {"HSE06": [-0.38, -0.17]}}}, "r²SCAN+rVV10_structure_of_the_polar_phase": {"cell_A": [[10.503, 0.0, 0.0], [0.0, 10.039, 0.0], [0.0, 0.0, 10.096]], "fractional_positions": {"Ge": "0.0302 0.9969 0.0138", "Hf": "0.0163 0.0103 0.4971; 0.9781 0.2391 0.7508; 0.0139 0.5063 0.5023; 0.9845 0.7399 0.2515; 0.2279 0.0091 0.7537; 0.2652 0.2434 0.0032; 0.2658 0.2420 0.5013; 0.2314 0.5089 0.7483; 0.2651 0.7413 0.5010; 0.5139 0.0083 0.0000; 0.4868 0.2425 0.2505; 0.4809 0.2440 0.7497; 0.5171 0.5101 0.9971; 0.5165 0.5093 0.5006; 0.4857 0.7396 0.2503; 0.4822 0.7420 0.7493; 0.7345 0.0062 0.2477; 0.7294 0.0108 0.7472; 0.7628 0.2413 0.9955; 0.7680 0.2417 0.4957; 0.7345 0.5114 0.7492; 0.7664 0.7487 0.0021; 0.7665 0.7427 0.4998", "Zr": "0.9870 0.2366 0.2417; 0.0145 0.5089 0.9982; 0.9842 0.7477 0.7505; 0.2393 0.0072 0.2512; 0.2348 0.5080 0.2520; 0.2659 0.7396 0.0004; 0.5147 0.0100 0.4997; 0.7360 0.5062 0.2485", "O": "0.1385 0.1372 0.1236; 0.1181 0.1458 0.3760; 0.1329 0.1481 0.6299; 0.0919 0.1255 0.8828; 0.0694 0.4067 0.1758; 0.1826 0.4107 0.4328; 0.0644 0.4111 0.6810; 0.1812 0.4050 0.9249; 0.1343 0.6442 0.1275; 0.1152 0.6440 0.3771; 0.1329 0.6457 0.6255; 0.1158 0.6450 0.8757; 0.0660 0.9092 0.1756; 0.1828 0.9092 0.4288; 0.0656 0.9120 0.6751; 0.1801 0.9113 0.9381; 0.3885 0.1070 0.1261; 0.3676 0.1080 0.3759; 0.3810 0.1064 0.6268; 0.3555 0.1100 0.8762; 0.3168 0.3381 0.1810; 0.4329 0.3414 0.4292; 0.3161 0.3430 0.6781; 0.4319 0.3417 0.9310; 0.3861 0.6044 0.1250; 0.3670 0.6066 0.3759; 0.3829 0.6073 0.6244; 0.3657 0.6042 0.8742; 0.3184 0.8380 0.1813; 0.4325 0.8405 0.4296; 0.3120 0.8408 0.6828; 0.4307 0.8421 0.9277; 0.6382 0.1419 0.1240; 0.6182 0.1450 0.3730; 0.6324 0.1488 0.6239; 0.6035 0.1434 0.8754; 0.5679 0.4089 0.1764; 0.6813 0.4095 0.4284; 0.5655 0.4132 0.6813; 0.6829 0.4116 0.9264; 0.6355 0.6451 0.1234; 0.6168 0.6447 0.3748; 0.6338 0.6460 0.6242; 0.6148 0.6478 0.8743; 0.5670 0.9082 0.1787; 0.6839 0.9109 0.4283; 0.5627 0.9105 0.6792; 0.6819 0.9125 0.9292; 0.8974 0.0970 0.1025; 0.8680 0.1045 0.3648; 0.8828 0.1062 0.6162; 0.8431 0.1270 0.8562; 0.8181 0.3341 0.1772; 0.9328 0.3404 0.4243; 0.8169 0.3462 0.6709; 0.9294 0.3464 0.9255; 0.8854 0.6059 0.1261; 0.8663 0.6063 0.3763; 0.8837 0.6091 0.6260; 0.8640 0.6178 0.8765; 0.8166 0.8374 0.1835; 0.9337 0.8415 0.4293; 0.8151 0.8429 0.6794; 0.9366 0.8613 0.9356"}}, "run_times": ["one phase's search with PET-MAD, and its r²SCAN+rVV10 relaxations in our DFT code, 10 runs (96 atoms): 128 to 504 s each on 8 vCPUs (AMD EPYC 9755, Intel Xeon).", "tighter r²SCAN+rVV10 relaxations of the phases in our DFT code, 5 runs (96 atoms): 57 to 101 s each on 8 vCPUs (AMD EPYC 9755, Intel Xeon 6975P-C).", "r²SCAN+rVV10 single points in our DFT code, with a search for lower electronic states and Bader charges (96 atoms): 2,398 s on 8 vCPUs (AMD EPYC 9755).", "the phases, bands and saddle relaxed again in r²SCAN, in our DFT code, with steps from PET-MAD (96 atoms): 1,922 s on 8 vCPUs (AMD EPYC 9755).", "tighter r²SCAN relaxations of the phases in our DFT code (96 atoms): 348 s on 8 vCPUs (AMD EPYC 9755).", "r²SCAN single points in our DFT code, with a search for lower electronic states (96 atoms): 1,063 s on 8 vCPUs (AMD EPYC 9755).", "the phases, bands and saddle relaxed again in PBEsol, in our DFT code, with steps from PET-MAD (96 atoms): 1,132 s on 8 vCPUs (AMD EPYC 9755).", "tighter PBEsol relaxations of the phases in our DFT code (96 atoms): 320 s on 8 vCPUs (AMD EPYC 9755).", "PBEsol single points in our DFT code, with a search for lower electronic states (96 atoms): 268 s on 8 vCPUs (AMD EPYC 9755).", "the phases, bands and saddle relaxed again in LDA, in our DFT code, with steps from PET-MAD (96 atoms): 1,796 s on 8 vCPUs (AMD EPYC 9755).", "tighter LDA relaxations of the phases in our DFT code (96 atoms): 254 s on 8 vCPUs (AMD EPYC 9755).", "LDA single points in our DFT code, with a search for lower electronic states (96 atoms): 186 s on 8 vCPUs (AMD EPYC 9755).", "HSE06 single points in our DFT code, with a search for lower electronic states, 2 runs (96 atoms): 79 to 94 s each on one H100.", "r²SCAN+rVV10 single points in our DFT code, with a search for lower electronic states (96 atoms): 210 s on 8 vCPUs (AMD EPYC 9755)."]}